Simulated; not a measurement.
{"formula": "MgMoO4", "space_group": "C2/m", "property": "point defect", "of": {"defect": "O vacancy", "site": ["O", "8j", 0.1419, 0.3555, 0.6084]}, "method": {"name": "r²SCAN supercell at one k-point, searched from several starting structures in PBEsol, corrected for its size, and set against HSE06's band edges", "program": "VASP 6.6.1, with our DFT code for the band edges and the permittivity, and pydefect 0.10.1 for the correction", "known_error": "Seven anion vacancies' levels were 0.6 eV from measured ones on average; formation energies were 0.5 eV off for Schottky and Frenkel pairs, nearly all in halides, and a like calculation of neutral oxygen vacancies was 0.8 eV off."}, "notes": ["Only the nearest neighbours are listed, so longer bonds may be left out. In such a compound of Mo, HSE06's gap may be too wide as well as too narrow, and the levels' depths err with it. The edges' error also passes into the formation energies of charged states, and of those with a shallow or localised carrier.", "The remaining notes are on the crystal's structure and ground state.", "In a wide-gap oxide of Ti, V, Nb, Ta, Mo or W, the gap in r²SCAN is typically 0 to 15% below the measured edge of absorption, by our tests."], "values": {"host_band_gap_eV": 5.2, "stable_charges": [2, 1, 0], "transition_levels": [{"charges": "+2/+1", "above_valence_band_eV": 2.81, "below_conduction_band_eV": 2.39}, {"charges": "+1/0", "above_valence_band_eV": 3.47, "below_conduction_band_eV": 1.72}], "formation_energy_with_fermi_level_at_valence_band_top_eV": {"+2": -4.01, "+1": -1.2, "0": 2.27}, "formation_energy_with_fermi_level_in_mid_gap_eV": 1.19, "growth_for_these_energies": {"favours_the_defect": "most", "chemical_potentials_from_elements_at_0_K_eV": {"O": -2.43}, "in_equilibrium_with": ["solid MgO from the Materials Project", "solid Mg₂Mo₃O₈ from our own calculations"]}, "opposite_growth": {"chemical_potentials_from_elements_at_0_K_eV": {"O": -1.1}, "in_equilibrium_with": ["O₂ gas at 1000 K and 1 bar"], "adds_to_formation_energy_eV": 1.33}, "unpaired_electrons": {"+2": 0, "+1": 1, "0": 0}, "capture_of_a_carrier": {"charge_before": 1, "captures": "hole", "zero_phonon_line_eV": 2.81, "relaxation_energy_eV": 1.18, "mean_phonon_energy_meV": 66, "huang_rhys_factor": 17.9, "classical_barrier_to_nonradiative_capture_eV": 0.56, "emission_peak_if_radiative_eV": 1.63, "emission_width_at_300_K_eV": 0.71}}, "structure": {"cell": {"a": 10.289, "b": 9.276, "c": 7.042, "beta": 107.12}, "sites": [["Mg", "4g", 0, 0.1793, 0], ["Mg", "4i", 0.201, 0, 0.3579], ["Mo", "4h", 0, 0.2496, 0.5], ["Mo", "4i", 0.2697, 0, 0.905], ["O", "4i", 0.1407, 0, 0.0392], ["O", "4i", 0.1995, 0, 0.6453], ["O", "8j", 0.0417, 0.1527, 0.3037], ["O", "8j", 0.1343, 0.3441, 0.0282], ["O", "8j", 0.1419, 0.3555, 0.6084]], "relaxed_in": "r²SCAN", "starting_structure": "a measured one from the Crystallography Open Database"}, "ground_state": {"method": "r²SCAN", "program": "our DFT code", "energy_above_hull_meV_per_atom": 0, "magnetic_order": "none"}, "notes_on_the_results": {"notes": ["Charges from +2 to −2 were calculated, in a supercell of 96 atoms whose images lie 10.6 Å apart. There, at one mean-value k-point, away from Γ, VASP relaxed 16 defect structures with PBEsol, and then, with r²SCAN, the best at each charge that the defect held. A relaxation stops, often at its first step in the second functional, once it is predicted to gain under 4 meV more in the first or 8 meV in the second, and that gain is counted. One that runs out of steps may have up to 50 meV left. The size correction (after Kumagai and Oba) uses a static permittivity of 6.8 to 7.3 by axis. Of three sites it is on the one that is lowest at a charge of +2, by 1.17 and 1.91 eV in PBEsol. Its other charges were started only there, and on another site its levels may differ. Of the five sites that O has, only three were calculated.", "Aligned by the mean electrostatic potential, HSE06's valence-band top lies 0.72 eV below r²SCAN's, and its conduction-band bottom 0.38 eV above r²SCAN's, whose gap is 4.10 eV with the supercell's settings. Unless it is said below, a deep level stays put while those edges move, so its depth changes by that edge's shift.", "At a charge of +2, its nearest Mo (at first 1.74 Å away) moves about 0.95 Å outwards, and its nearest Mg (at first 2.06 Å away) moves about 0.2 Å outwards. At a charge of +1, with one unpaired electron and 60% of the atoms' spin on one Mo, one Mo atom nearby moves 1.0 Å away from the site, and then has 4 O at 1.72 to 1.98 Å. At a charge of 0, one Mo atom nearby moves 1.1 Å away from the site, and then has 4 O at 1.72 to 1.98 Å.", "At a charge of +1 the defect can capture a hole from the valence-band top, which frees 2.81 eV. The atoms then move, by 2.9 amu^½ Å in mass-weighted distance, and give 1.18 eV to phonons, so the emission peaks at 1.63 eV. Of that relaxation, 0.25 eV is the correction for the cell's size, mostly for the ions' polarisation beyond it. The motion and its forces are only those within the cell. By the forces that set off that motion, the phonons' mean energy is 66 meV, and so the Huang–Rhys factor is 18. That makes the band 0.66 eV wide at half its height in the cold, and 0.71 eV at 300 K. The two states' parabolas cross 0.56 eV up, which is the classical barrier to capture without light. Any error in HSE06's gap passes into these energies. Stiff modes rule the phonons' mean energy, so the Huang–Rhys factor is a lower bound. The hole is taken from its band's edge, though by this method it first traps itself in this crystal, by 0.75 eV, which would lower the zero-phonon line by as much. In our tests in GaN, this method's emission peaks were 0.15 to 0.9 eV too low.", "O₂ is taken as no richer than at 1000 K and 1 bar, and all else is at 0 K. With the Fermi level less than 2.00 eV above the valence-band top its energy is below zero, so it would form until it had pushed the Fermi level back."]}, "run_times": {"this_property": ["Our DFT code, r²SCAN single point (24 atoms, 36 k-points): 21 s on 4 vCPUs (Intel Xeon Platinum 8259CL).", "Our DFT code, HSE06 single point with band energies (24 atoms, 18 k-points, bands at 5 k-points): 87 s on 16 vCPUs (AMD EPYC).", "Our DFT code, r²SCAN single point with band energies (24 atoms, 75 k-points, bands at 4 k-points): 7 s on 16 vCPUs (AMD EPYC).", "Our DFT code, r²SCAN DFPT Γ-point phonons, permittivity and Born charges with their ground state (24 atoms, 36 k-points, further k-points of its own for the field's response): 3.5 min on 4 vCPUs (Intel Xeon Platinum 8375C).", "pydefect, finite-size charge corrections, 16 runs: 2 to 4 s each on 4 vCPUs (AMD EPYC), summing to 43 s.", "Its runs, timed or not, include those on the perfect crystal, and any on an element, but not those behind its hull of competing phases."]}}